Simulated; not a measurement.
{"formula": "Ag2Ga5Al5", "space_group": "C2/m", "property": "Bader charges", "method": {"name": "r²SCAN, with Bader's analysis of the density", "program": "our DFT code", "known_error": "In our tests on over 100 crystals, our DFT code's and VASP's mean charges of an element differed by 0.01 e in the median, and by about 0.3 e at most, in perchlorates, where our DFT code's match a calculation with all the electrons."}, "notes": ["Sites are numbered by element in the order of the structure's list, and are given only where an element's atoms differ by 0.05 e or more.", "A Bader charge is not an oxidation state: in a salt it's usually smaller, and in an alloy it also counts how the atoms share the space.", "Our own script averages the atoms' charges, and gives any maximum of the density on a bond between two like atoms of a non-metal or metalloid to those atoms.", "Electrons between the atoms, as in an electride, count as an atom's unless the density has a maximum there."], "values": {"mean_charges_e": {"Ag": -0.91, "Ga": -0.34, "Al": 0.7}, "charges_of_unlike_sites_e": {"Ga1": -0.27, "Ga2": -0.32, "Ga3": -0.39, "Al1": 0.84, "Al2": 0.63, "Al3": 0.71}, "mean_basin_volumes_Å3": {"Ag": 22.0, "Ga": 19.8, "Al": 13.7}}, "structure": {"cell": {"a": 12.322, "b": 4.864, "c": 7.35, "beta": 106.18}, "sites": [["Ag", "4i", 0.3615, 0, 0.7101], ["Ga", "2a", 0, 0, 0], ["Ga", "4i", 0.1126, 0, 0.4919], ["Ga", "4i", 0.1918, 0, 0.8804], ["Al", "2d", 0, 0.5, 0.5], ["Al", "4i", 0.2691, 0, 0.3006], ["Al", "4i", 0.4173, 0, 0.0951]], "relaxed_in": "r²SCAN", "starting_structure": "a calculated one from the Alexandria database"}, "ground_state": {"method": "r²SCAN", "program": "our DFT code", "energy_above_hull_meV_per_atom": 135, "magnetic_order": "none"}, "run_times": {"this_property": ["Our DFT code, r²SCAN single point with Bader charges (12 atoms, 480 k-points): 32 s on 16 vCPUs (Intel Xeon)."]}}